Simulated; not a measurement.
{"formula": "PbCuTe2O7", "space_group": "Pbcm", "property": "orbital make-up of the electronic states", "method": {"name": "r²SCAN+U (U = 3 eV on Cu), with Löwdin's projections of the states", "program": "our DFT code", "known_error": "In our tests on eleven compounds of Cr to Ni, VASP's U, which acts on other orbitals than our DFT code's, gave the d states 1 to 9 points more of the valence edge, in one made the lowest empty state another band's, and moved the d states' centre up by up to 0.4 eV and the anion's p down by up to 0.6 in the five where those were compared, while another choice of orbitals often changes a share by 10 to 60% of itself."}, "notes": ["Our DFT code projects the states on free atoms' orbitals, made orthogonal by Löwdin's method, and our own script averages over energy, so counts and shares are approximate.", "A shell's centre is the mean energy of the middle 80% of its filled states, over all its element's atoms, and its marks are the means around their 10% and 90% points. Its count includes its share of the bonds, so a formally empty shell has one too.", "What a shell has below the lowest energy that is counted, as in the 2s bands of N, O and F, is left out, so its count can be short.", "Energies are from the valence-band top, and states are counted down to −12 eV, or −17 for Pb 6s and Te 5s. A shell may have gaps between its marks, so its centre is a mean and needn't be a level. Weight in a distant band can pull a mark far out, and the centre too.", "The U lowers the filled states of the shell that it acts on and raises the empty ones, so these figures depend on its size.", "The shares of the highest filled and the lowest empty state are means over any states that are degenerate with them. Those within 0.3 eV can differ, since a flatter band nearby can outweigh that state.", "The rest of the states lies in shells that aren't named, such as most elements' outer s, or in no orbital, as between the atoms. Most metals' empty p shells aren't projected on, so their neighbours' counts and shares take in part of that weight.", "These states are calculated without spin–orbit coupling, which would split Pb 6p and Te 5p.", "The remaining notes are on the crystal's structure and ground state.", "In our tests on ten oxides and oxychlorides of divalent Cu, the gap in r²SCAN with a U missed measured ones by 0.4 eV on average, and was from 1.0 too narrow to 0.4 too wide.", "r²SCAN+U can choose the wrong magnetic order, or give one to a crystal that really has none.", "Where Cu is beyond divalent, the gap and the moments can be false: r²SCAN with a U gave both to LaCuO₃, whose films are paramagnetic metals (Wang et al., arXiv:2504.07369, 2025)."], "caution": "The crystal's structure or ground state is in some doubt; see the notes after the results.", "structure": {"cell": {"a": 7.21, "b": 15.171, "c": 5.482}, "sites": [["Pb", "4d", 0.2197, 0.0353, 0.25], ["Cu", "4d", 0.2558, 0.6138, 0.25], ["Te", "4d", -0.0012, 0.8282, 0.25], ["Te", "4d", 0.4926, 0.3257, 0.25], ["O", "4c", 0.1097, 0.25, 0], ["O", "4d", 0.2388, 0.3879, 0.25], ["O", "4d", 0.2307, 0.7691, 0.25], ["O", "8e", 0.0711, 0.5891, 0.5028], ["O", "8e", 0.4476, 0.5987, 0.0052]], "relaxed_in": "r²SCAN+U (U = 3 eV on Cu)", "starting_structure": "a measured one from the Crystallography Open Database"}, "values": {"filled_shells": {"Pb 6s": {"electrons_per_atom": 1.9, "centre_eV": -5.32, "lower_mark_eV": -7.0, "upper_mark_eV": -0.6}, "Pb 6p": {"electrons_per_atom": 0.8, "centre_eV": -2.87, "lower_mark_eV": -5.2, "upper_mark_eV": -1.1}, "Cu 3d": {"electrons_per_atom": 9.2, "centre_eV": -3.11, "lower_mark_eV": -5.3, "upper_mark_eV": -1.2}, "Te 5s": {"electrons_per_atom": 1.0, "centre_eV": -8.98, "lower_mark_eV": -11.0, "upper_mark_eV": -1.9}, "Te 5p": {"electrons_per_atom": 1.6, "centre_eV": -4.98, "lower_mark_eV": -7.5, "upper_mark_eV": -1.6}, "O 2p": {"electrons_per_atom": 5.0, "centre_eV": -2.77, "lower_mark_eV": -6.5, "upper_mark_eV": -0.7}}, "shares_within_0.3_eV_of_the_valence_band_top_percent": {"O 2p": 74, "Cu 3d": 15, "Pb 6s": 3, "Te 5p": 3, "Te 5s": 1, "Pb 6p": 1, "the rest": 3}, "shares_within_0.3_eV_of_the_conduction_band_bottom_percent": {"Cu 3d": 59, "O 2p": 26, "Te 5p": 4, "Te 5s": 3, "Pb 6p": 1, "the rest": 7}, "shares_of_the_highest_filled_state_percent": {"O 2p": 78, "Cu 3d": 18, "the rest": 3}, "shares_of_the_lowest_empty_state_percent": {"Cu 3d": 51, "O 2p": 25, "Te 5s": 7, "Te 5p": 5, "Pb 6p": 3, "the rest": 9}}, "ground_state": {"method": "r²SCAN+U", "program": "our DFT code", "energy_above_hull_meV_per_atom": 0, "magnetic_order": "antiferromagnetic"}, "notes_on_the_results": {"notes": ["The remaining notes are on the crystal's structure and ground state.", "The electrons with a U may settle in several states, and this is the lowest that a search found in this cell."]}, "run_times": {"this_property": ["Our DFT code, r²SCAN+U single point with density of states (88 atoms, 36 k-points, 160-point k-mesh for the density of states, spin-polarised): 29 min on 16 vCPUs (Intel Xeon)."]}}